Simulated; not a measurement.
{"material": "amorphous SiO₂/largely crystalline HfO₂ with an oxide layer of Ti", "family": "dipole layers between amorphous silica and largely crystalline hafnia", "design": {"dopant": "Ti", "codopant": null, "share": 50}, "added_cations_1e14_per_cm2": {"Ti": 7.26}, "method": "Learned potentials made this structure. NEP89 quenched the two films, and PET-MAD relaxed them, and then, with every mass set to 25 u, melted the middle of the stack at 5000 K, held it at 3200 K for 4.5 ps, cooled it to 1400 K in 9 ps and then to 100 K, and relaxed it. r²SCAN at 500 eV (PAW, Γ point, dipole correction) then relaxed it for up to 12 steps, towards 0.12 eV/Å. Atoms tagged 0 stayed where the potentials put them, and those tagged 2 moved as one body. The undoped stacks' and crystalline oxides' values were calculated beforehand in the DFT code, with the same PAW files. A threshold shift is the vacuum step of a blank, which is the same stack with a layer of HfO₂, less this stack's.", "check_against_measurements": "This method missed its check: for six elements, differences between mean shifts were 0.32 V off, where 0.25 was allowed and predicting no change gives 0.44. That supports a large change's direction, and not its size. The other quantities are unchecked. Measured with Ti alone, in other stacks: about +0.25 V for 1 nm of its oxide (Maeng et al., Applied Physics Letters 96, 082905, 2010).", "limits": "There is no silicon channel, gate metal or fixed charge, and the layer was put at the interface by hand. The potentials have no explicit long-range electrostatics. PET-MAD's energies favour large dipoles more than r²SCAN's do, so it probably exaggerates differences between layers. The slab's free faces can set its gap. The melt's height is fixed by an assumed volume for each oxide, which the added thickness mostly repeats.", "note": "This is one small glass. Its step scatters from glass to glass by 0.6 to 1.2 V, depending on the layer, so only the mean of many is a prediction. A state's shares are as the DFT code divides it among the atoms, and another division would give other shares.", "zero_of_the_shifts": "The blank only adds HfO₂ to HfO₂, which should shift nothing, yet its vacuum step lies 0.26 ± 0.05 V from that of the stack with no layer, for an unknown cause. So the zero of these shifts is unsure by about that much, and those from the blank were mostly more negative than the measured ones. This layer's mean shift is negative from the blank and positive from the stack with no layer, so the calculation doesn't show which way it moves a threshold.", "threshold_shift_of_all_cells_V": {"mean": -0.029, "standard_error": 0.062, "cells": 127, "mean_from_the_stack_with_no_layer": 0.234}, "r2SCAN": {"vacuum_step_hafnia_less_silica_eV": -1.551, "slab_gap_eV": 3.335, "highest_filled_state_shares": {"O": 0.95, "Si": 0.0, "Hf": 0.05, "Ti": 0.0}, "lowest_empty_state_shares": {"O": 0.2, "Si": 0.0, "Hf": 0.03, "Ti": 0.77}, "threshold_shift_V": 0.162, "largest_force_left_eV_per_angstrom": 0.113, "dopants": {"Ti": {"effective_coordination_number": 4.08, "oxygen_bond_angstrom": 1.852, "share_of_its_oxygens_on_Si": 0.31, "share_of_its_oxygens_on_Hf": 0.54}}, "Si_O_Si_bridges": 43, "oxygens_on_one_Si": 10, "O_O_bonds": 0}, "structure_from_the_learned_potentials": {"cell_angstrom": [10.5, 10.5, 29.0], "elements": "O O O Si O O Si Si O O O O O O Si O O Si Si O O O Si O O Si Si Si Si O O O Si Si O O O O O O O O O Si O Si O O O O O O Si Si Si O Si O Si O Si O O Si O Si Si O O O O O O O Hf O O O Hf O O O Hf O O O O Hf Hf Hf O Hf Hf Hf O Hf Hf O Hf O Hf Hf O O O Hf Hf O O O O O Hf O O O Hf O O O Hf Hf O Hf O Hf Hf O O O O O O O O O Hf O O O O O O O Ti Ti O O O O O O O O Ti O O O O O O Ti Ti O Ti Ti Ti O", "tags": "001010111011001110000110000011110101011110001100110011000111111100001100212122211211121222112121112111212212211112122212222121111112221122221212111111111111111111111111", "positions_angstrom": [[1.993, 1.491, 8.869], [4.124, 2.274, 7.472], [2.218, 8.66, 12.242], [9.264, 4.665, 5.948], [8.56, 0.166, 10.631], [5.684, 2.677, 5.441], [4.767, 10.406, 9.567], [3.122, 3.808, 12.815], [8.233, 0.291, 13.195], [8.797, 4.752, 7.502], [8.318, 8.407, 9.63], [0.9, 5.723, 9.678], [2.145, 7.383, 7.932], [10.11, 0.345, 8.624], [6.52, 5.287, 10.459], [10.067, 9.131, 12.198], [3.565, 3.498, 9.683], [0.971, 0.713, 7.862], [4.201, 2.12, 5.866], [4.209, 0.537, 5.504], [8.827, 8.846, 5.957], [3.347, 0.898, 15.202], [8.776, 9.982, 9.17], [0.707, 1.694, 6.579], [6.186, 9.282, 5.937], [2.077, 8.446, 6.699], [9.853, 7.606, 6.267], [4.667, 9.713, 6.325], [4.647, 2.819, 10.682], [7.462, 8.603, 12.031], [9.988, 2.105, 14.044], [5.65, 4.045, 11.041], [0.854, 7.152, 8.897], [8.785, 3.86, 11.229], [7.365, 2.613, 7.571], [6.693, 4.85, 8.909], [4.688, 10.034, 7.913], [3.493, 10.223, 10.605], [8.057, 2.835, 12.214], [0.782, 8.293, 10.047], [1.914, 0.622, 12.827], [10.065, 7.369, 7.894], [2.804, 2.816, 5.293], [7.881, 3.848, 8.489], [5.219, 1.472, 9.955], [9.216, 9.658, 15.839], [1.689, 9.894, 7.304], [1.978, 3.761, 7.57], [10.309, 4.173, 11.607], [6.112, 6.846, 10.49], [3.549, 8.567, 6.024], [7.71, 10.076, 7.961], [3.026, 10.086, 12.198], [0.892, 5.318, 11.261], [2.926, 2.761, 8.439], [8.186, 3.61, 5.275], [1.425, 3.113, 6.185], [5.889, 9.384, 10.077], [8.602, 9.788, 12.027], [8.704, 3.251, 9.729], [6.933, 8.254, 10.526], [7.799, 9.18, 15.214], [3.824, 2.536, 12.069], [0.778, 8.215, 11.683], [9.304, 6.249, 5.531], [7.235, 2.443, 5.949], [7.643, 9.903, 6.35], [7.726, 0.898, 5.658], [7.95, 5.251, 11.231], [2.283, 4.704, 11.762], [0.268, 4.088, 5.614], [0.856, 7.983, 5.716], [8.321, 4.838, 23.673], [2.114, 3.432, 14.076], [1.777, 3.085, 23.297], [2.001, 1.954, 18.508], [8.318, 1.338, 23.669], [0.305, 10.086, 21.912], [9.692, 8.335, 22.198], [5.226, 1.418, 16.862], [6.256, 1.431, 14.541], [0.303, 3.087, 21.91], [5.035, 8.421, 17.935], [6.729, 1.909, 19.29], [9.517, 4.864, 20.013], [3.028, 10.093, 21.714], [4.095, 8.356, 19.955], [1.777, 10.086, 23.299], [1.778, 6.584, 23.293], [7.028, 6.585, 23.301], [1.139, 1.645, 16.18], [3.027, 3.207, 19.678], [4.443, 8.338, 22.195], [2.661, 9.987, 19.648], [3.072, 8.338, 23.665], [8.184, 5.159, 16.024], [8.044, 6.436, 19.643], [6.406, 7.025, 18.676], [7.024, 3.085, 23.298], [8.051, 6.55, 14.685], [8.26, 3.079, 19.582], [0.19, 4.891, 18.121], [0.628, 1.336, 23.725], [4.206, 4.982, 20.074], [3.072, 4.835, 23.663], [9.691, 1.336, 22.198], [10.464, 1.362, 17.936], [5.88, 8.339, 23.725], [5.553, 3.084, 21.907], [1.614, 8.26, 19.969], [9.273, 8.069, 19.944], [4.337, 4.757, 13.302], [3.082, 2.331, 16.629], [3.03, 6.587, 21.709], [1.667, 4.695, 19.578], [5.556, 6.587, 21.911], [4.439, 1.335, 22.198], [0.63, 4.838, 23.723], [3.943, 6.578, 17.968], [8.279, 10.086, 21.714], [7.026, 10.086, 23.297], [9.689, 4.836, 22.198], [8.322, 8.336, 23.671], [5.459, 5.122, 18.314], [0.63, 8.333, 23.724], [2.715, 6.578, 19.583], [0.074, 8.303, 18.503], [5.326, 7.154, 13.887], [1.161, 6.677, 18.084], [0.872, 10.142, 18.554], [6.897, 4.726, 19.729], [8.278, 6.586, 21.715], [0.306, 6.585, 21.903], [5.879, 4.836, 23.722], [9.647, 1.59, 19.901], [4.077, 1.25, 20.057], [4.442, 4.836, 22.193], [5.877, 1.335, 23.724], [3.024, 3.081, 21.71], [3.07, 1.337, 23.673], [9.077, 0.466, 16.829], [8.275, 3.089, 21.713], [8.913, 6.002, 17.832], [5.558, 10.087, 21.905], [0.911, 1.019, 14.374], [6.675, 7.679, 14.981], [4.347, 10.038, 13.188], [10.454, 10.055, 14.807], [6.831, 3.96, 17.244], [5.99, 6.172, 16.145], [4.533, 3.718, 15.623], [0.548, 6.66, 12.108], [10.247, 5.043, 15.837], [9.767, 8.444, 16.738], [6.066, 2.822, 15.884], [6.293, 9.797, 18.652], [4.233, 3.385, 18.134], [3.752, 10.053, 18.023], [5.254, 8.99, 15.933], [7.651, 3.506, 14.948], [9.521, 3.215, 17.88], [8.185, 2.0, 13.768], [1.467, 4.777, 15.26], [2.705, 6.081, 15.052], [4.502, 5.788, 14.752], [5.463, 0.842, 18.67], [4.901, 0.085, 14.847], [1.897, 4.114, 16.863]]}, "structure_after_r2SCAN": {"cell_angstrom": [10.5, 10.5, 29.0], "elements": "O O O Si O O Si Si O O O O O O Si O O Si Si O O O Si O O Si Si Si Si O O O Si Si O O O O O O O O O Si O Si O O O O O O Si Si Si O Si O Si O Si O O Si O Si Si O O O O O O O Hf O O O Hf O O O Hf O O O O Hf Hf Hf O Hf Hf Hf O Hf Hf O Hf O Hf Hf O O O Hf Hf O O O O O Hf O O O Hf O O O Hf Hf O Hf O Hf Hf O O O O O O O O O Hf O O O O O O O Ti Ti O O O O O O O O Ti O O O O O O Ti Ti O Ti Ti Ti O", "tags": "001010111011001110000110000011110101011110001100110011000111111100001100212122211211121222112121112111212212211112122212222121111112221122221212111111111111111111111111", "positions_angstrom": [[1.993, 1.491, 8.869], [4.124, 2.274, 7.472], [2.32, 8.68, 12.236], [9.264, 4.665, 5.948], [8.602, 0.193, 10.644], [5.684, 2.677, 5.441], [4.83, 10.417, 9.557], [3.296, 3.902, 12.817], [8.423, 0.295, 13.249], [8.797, 4.752, 7.502], [8.371, 8.429, 9.643], [0.941, 5.73, 9.683], [2.145, 7.383, 7.932], [10.11, 0.345, 8.624], [6.592, 5.309, 10.476], [10.176, 9.16, 12.193], [3.586, 3.486, 9.684], [0.971, 0.713, 7.862], [4.201, 2.12, 5.866], [4.209, 0.537, 5.504], [8.827, 8.846, 5.957], [3.687, 0.961, 15.26], [8.78, 10.006, 9.175], [0.707, 1.694, 6.579], [6.186, 9.282, 5.937], [2.077, 8.446, 6.699], [9.853, 7.606, 6.267], [4.667, 9.713, 6.325], [4.706, 2.835, 10.66], [7.552, 8.656, 12.05], [10.225, 2.121, 14.051], [5.72, 4.051, 11.014], [0.854, 7.152, 8.897], [8.88, 3.867, 11.218], [7.365, 2.613, 7.571], [6.738, 4.894, 8.918], [4.688, 10.034, 7.913], [3.579, 10.249, 10.621], [8.21, 2.844, 12.248], [0.835, 8.298, 10.043], [2.127, 0.647, 12.894], [10.065, 7.369, 7.894], [2.804, 2.816, 5.293], [7.881, 3.848, 8.489], [5.279, 1.487, 9.933], [9.558, 9.651, 15.933], [1.689, 9.894, 7.304], [1.978, 3.761, 7.57], [10.412, 4.175, 11.576], [6.191, 6.867, 10.555], [3.549, 8.567, 6.024], [7.71, 10.076, 7.961], [3.17, 10.082, 12.219], [0.986, 5.339, 11.268], [2.926, 2.761, 8.439], [8.186, 3.61, 5.275], [1.425, 3.113, 6.185], [5.954, 9.399, 10.076], [8.713, 9.82, 12.036], [8.728, 3.26, 9.723], [6.999, 8.281, 10.558], [8.13, 9.17, 15.338], [3.934, 2.595, 12.082], [0.876, 8.232, 11.676], [9.304, 6.249, 5.531], [7.235, 2.443, 5.949], [7.643, 9.903, 6.35], [7.726, 0.898, 5.658], [8.028, 5.249, 11.239], [2.396, 4.769, 11.79], [0.268, 4.088, 5.614], [0.856, 7.983, 5.716], [8.683, 4.883, 23.748], [2.352, 3.541, 14.13], [2.139, 3.131, 23.372], [2.345, 2.048, 18.532], [8.68, 1.384, 23.744], [0.667, 10.132, 21.987], [10.054, 8.381, 22.273], [5.514, 1.544, 16.988], [6.513, 1.445, 14.612], [0.665, 3.133, 21.985], [5.388, 8.466, 17.954], [7.083, 1.975, 19.339], [9.876, 4.912, 20.085], [3.39, 10.138, 21.789], [4.472, 8.405, 20.025], [2.139, 10.132, 23.374], [2.14, 6.63, 23.368], [7.39, 6.631, 23.376], [1.452, 1.688, 16.209], [3.388, 3.261, 19.735], [4.805, 8.383, 22.27], [3.052, 10.012, 19.73], [3.434, 8.384, 23.74], [8.513, 5.184, 16.08], [8.393, 6.49, 19.708], [6.76, 7.082, 18.734], [7.386, 3.131, 23.373], [8.356, 6.541, 14.706], [8.627, 3.129, 19.668], [0.53, 4.947, 18.19], [0.99, 1.382, 23.8], [4.567, 5.026, 20.158], [3.434, 4.881, 23.738], [10.053, 1.382, 22.273], [10.823, 1.404, 18.004], [6.242, 8.385, 23.801], [5.915, 3.13, 21.982], [1.984, 8.306, 20.055], [9.634, 8.112, 20.016], [4.526, 4.846, 13.28], [3.384, 2.418, 16.664], [3.392, 6.633, 21.784], [2.026, 4.727, 19.626], [5.918, 6.633, 21.986], [4.801, 1.381, 22.273], [0.992, 4.884, 23.798], [4.281, 6.641, 18.05], [8.641, 10.132, 21.789], [7.388, 10.132, 23.372], [10.051, 4.882, 22.273], [8.684, 8.382, 23.746], [5.804, 5.188, 18.404], [0.992, 8.379, 23.799], [3.062, 6.62, 19.66], [0.447, 8.381, 18.599], [5.634, 7.188, 13.914], [1.489, 6.723, 18.188], [1.258, 10.212, 18.658], [7.255, 4.775, 19.794], [8.64, 6.632, 21.79], [0.668, 6.631, 21.979], [6.241, 4.882, 23.797], [10.009, 1.643, 19.976], [4.437, 1.302, 20.109], [4.804, 4.881, 22.268], [6.239, 1.381, 23.799], [3.386, 3.127, 21.785], [3.432, 1.383, 23.748], [9.448, 0.461, 16.923], [8.637, 3.135, 21.788], [9.222, 6.016, 17.894], [5.92, 10.133, 21.98], [1.139, 1.05, 14.425], [7.0, 7.687, 15.022], [4.522, 10.022, 13.172], [10.728, 10.059, 14.836], [7.125, 4.038, 17.277], [6.288, 6.259, 16.184], [4.859, 3.775, 15.608], [0.64, 6.68, 12.114], [10.56, 5.13, 15.898], [10.169, 8.451, 16.811], [6.371, 2.86, 15.937], [6.677, 9.839, 18.633], [4.508, 3.54, 18.144], [4.115, 10.075, 18.088], [5.543, 9.052, 15.938], [7.982, 3.501, 15.025], [9.871, 3.254, 17.947], [8.423, 2.013, 13.795], [1.774, 4.899, 15.306], [3.037, 6.189, 15.136], [4.798, 5.827, 14.762], [5.831, 0.876, 18.727], [5.161, 0.083, 14.806], [2.2, 4.186, 16.883]]}, "run_times": ["melt and quench of 2 cells with the learned potential PET-MAD, 64 runs (168 atoms): 2,288 to 5,323 s each on 4 vCPUs (AMD EPYC, Intel Xeon).", "r²SCAN relaxation, 128 runs (168 atoms): 71 to 881 s each on 16 vCPUs (AMD EPYC, Intel Xeon).", "HSE06 single point, 4 runs (168 atoms): 429 to 846 s each on 16 vCPUs (AMD EPYC, Intel Xeon)."]}